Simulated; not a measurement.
{"formula": "LaMo3(BO3)4", "space_group": "R32", "property": "dielectric response", "method": {"name": "r²SCAN+U (U = 2.7 eV on Mo) finite displacements for the vibrations and the Born charges, by forces and Berry phases, and HSE06 perturbation theory for the electronic permittivity, at 0 K, in its magnetic order and averaged over that order's domains", "program": "dft", "known_error": "In our tests of this method on magnetic insulators in which HSE06 gave a value, most of them with a U, the electronic permittivity was typically 5% from the measured one (12 crystals, whose mean errors reached 10%), and the static one typically 7% (15, many measured at room temperature, whose mean errors reached 21%), but no tested crystal had a moment on a 4d or 5d metal."}, "notes": ["Perturbation theory here doesn't take r²SCAN with spin, so the electronic permittivity is HSE06's, on the same structure.", "The indices and the reflectance, at normal incidence, hold well below the gap and above the vibrations, and the polarisability is by Clausius and Mossotti's relation. A single permittivity is a mean over directions, and the single index and the reflectance follow from the mean electronic permittivity. The principal indices are listed lowest first, and the birefringence is their spread.", "Tensors have x along a and y in the plane of a and b, and a Born tensor is that of the atom at its site's listed position, with a row for each direction of the field. An element's sites are numbered in the structure's order.", "The listed frequencies are harmonic, at Γ and transverse, with each degenerate set given once. Stability away from Γ wasn't calculated.", "The static permittivity is for a cell that keeps its shape, so it leaves out any part from a piezoelectric strain.", "The remaining notes are on the crystal's structure and ground state.", "The gap in r²SCAN+U may be too narrow, but a U on Mo or W can also open a gap in a crystal that is really a metal.", "r²SCAN+U can choose the wrong magnetic order, or give one to a crystal that really has none."], "caution": "The crystal's structure or ground state is in some doubt; see the notes after the results.", "structure": {"cell": {"a": 9.876, "c": 8.031}, "sites": [["La", "3a", 0, 0, 0], ["Mo", "9d", 0.5529, 0, 0], ["B", "3b", 0, 0, 0.5], ["B", "9e", 0.4443, 0, 0.5], ["O", "9e", 0.5847, 0, 0.5], ["O", "9e", 0.8608, 0, 0.5], ["O", "18f", 0.0231, 0.2149, 0.1783]], "relaxed_in": "r²SCAN+U (U = 2.7 eV on Mo)", "starting_structure": "a calculated one from the Alexandria database"}, "values": {"static_permittivity": 11.6, "electronic_permittivity": 3.76, "ionic_permittivity": 7.81, "refractive_index": 1.94, "principal_refractive_indices": [1.895, 1.962, 1.962], "birefringence": 0.067, "reflectance_below_the_gap": 0.102, "electronic_polarisability_Å3_per_formula_unit": 25.9, "static_permittivity_tensor": [[10.3, 0, 0], [0, 10.3, 0], [0, 0, 14.2]], "electronic_permittivity_tensor": [[3.85, 0, 0], [0, 3.85, 0], [0, 0, 3.59]], "born_charges_e": [{"site": "La", "mean": 4.22, "tensor": [[4.23, 0, 0], [0, 4.23, 0], [0, 0, 4.2]]}, {"site": "Mo", "mean": 3.42, "tensor": [[3.35, 0, 0], [0, 3.23, 0.02], [0, -0.04, 3.69]]}, {"site": "B1", "mean": 2.57, "tensor": [[3.56, 0, 0], [0, 3.56, 0], [0, 0, 0.58]]}, {"site": "B2", "mean": 2.42, "tensor": [[3.13, 0, 0], [0, 3.32, 0.07], [0, 0.2, 0.81]]}, {"site": "O1", "mean": -2.0, "tensor": [[-3.01, 0, 0], [0, -1.51, -0.4], [0, -0.44, -1.5]]}, {"site": "O2", "mean": -2.0, "tensor": [[-3.16, 0, 0], [0, -1.35, -0.58], [0, -0.51, -1.48]]}, {"site": "O3", "mean": -2.05, "tensor": [[-2.88, -0.12, -0.37], [-0.15, -1.71, -0.64], [-0.39, -0.57, -1.56]]}], "infrared_active_frequencies_cm-1": [44, 73, 144, 155, 163, 174, 200, 209, 220, 232, 250, 283, 289, 327, 376, 395, 402, 419, 433, 592, 638, 653, 671, 697, 731, 741, 979, 1203, 1238, 1308, 1323], "permittivity_that_each_adds": [2.36, 1.7, 0.03, 0.2, 0.02, 0.01, 0.09, 0.01, 0.08, 0.11, 0.36, 0.12, 0.29, 0.03, 0.02, 0.18, 0.37, 0.92, 0.02, 0.01, 0.0, 0.0, 0.03, 0.16, 0.0, 0.03, 0.0, 0.36, 0.1, 0.0, 0.21], "other_optical_frequencies_cm-1": [141, 282, 458, 629, 981, 992, 1212], "highest_polar_longitudinal_frequency_cm-1": 1428}, "ground_state": {"method": "r²SCAN+U", "program": "dft", "energy_above_hull_meV_per_atom": 27, "magnetic_order": "antiferromagnetic"}, "notes_on_the_results": {"notes": ["Of the 7.81 that the ions add to the mean permittivity, 2.36 comes from the vibration at 44 cm⁻¹ (kinetic energy 46% La, 37% O and 16% Mo), 1.70 from that at 73 cm⁻¹ (55% La, 24% O and 20% Mo) and 0.92 from that at 419 cm⁻¹ (64% O and 28% Mo). The polar vibrations' mean frequency, weighted by what each adds and taken over inverse squares, is 71 cm⁻¹.", "The lowest optical vibration's kinetic energy is 46% La, 37% O and 16% Mo, and the highest one's 74% B and 26% O.", "For comparison, the crystal was relaxed again and calculated wholly in PBEsol, with a U of 4.38 eV on Mo. Its volume there is 1.0% smaller. Its gap on the k-mesh is then 3.69 eV. That gives a mean electronic permittivity of 4.03 and a static one of 11.9, with the lowest vibration at 46 cm⁻¹. That relaxation, and any run in PBEsol with phonons or Berry phases, count in this record's times, but not in its values.", "The remaining notes are on the crystal's structure and ground state.", "A U works against bonds between atoms of Mo or W, and favours moments in their place. In this crystal, atoms of Mo or W have moments, and their polyhedra share edges or faces. Not all such neighbours really bond. But if these do, their moments, their couplings and the gap may be false, and a form with shorter bonds may be more stable. An oxide may also seem much more stable than it is: of 36 with such moments, the U lowered the energy above the hull in 28, and by over 100 meV per atom in 11."]}, "run_times": {"this_property": ["r²SCAN+U finite-difference Γ-point phonons with their ground state (40 atoms, 24 k-points, spin-polarised): 16 min on 16 vCPUs (AMD EPYC).", "r²SCAN+U single point with Berry-phase polarisation, 67 runs (40 atoms, 32 k-points, spin-polarised): 22 to 51 s each on 16 vCPUs (AMD EPYC), summing to 44 min.", "HSE06 single point (40 atoms, 9 k-points, spin-polarised): 36 s on 16 vCPUs (AMD EPYC).", "HSE06 DFPT permittivity and Born charges with their ground state (40 atoms, 9 k-points, further k-points of its own for the field's response, spin-polarised): 4.8 min on 32 vCPUs (AMD EPYC).", "PBEsol+U single point, 2 runs (40 atoms, spin-polarised): 11 s (24 k-points) and 35 s (96 k-points) on 16 vCPUs (AMD EPYC).", "PBEsol+U relaxation (40 atoms, 24 k-points, spin-polarised, 6 steps): 22 s on 16 vCPUs (AMD EPYC).", "PBEsol+U single point with band energies, 3 runs (40 atoms, 96 k-points, spin-polarised): from 37 s (bands at 15 k-points) to 94 s (bands at 80 k-points) on 16 vCPUs (AMD EPYC), summing to 3.1 min.", "PBEsol+U DFPT Γ-point phonons, permittivity and Born charges with their ground state (40 atoms, 24 k-points, further k-points of its own for the field's response, spin-polarised): 2.5 min on 16 vCPUs (AMD EPYC).", "Together these used 21 vCPU-hours."]}}